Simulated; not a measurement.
{"series": "Wet etching of GeH₂–Ge on an edge of a ten-atom cage cut from germanium and capped with H, as on a (100) face, with 3 further water molecules", "what_changes": "the etchant", "about": "These values are gathered from the members' own records, and the series may have further members that aren't given here. A pair of members is compared in the methods that have both. The methods disagree on it if two put it in opposite orders, each by more than any stated margin, and it's otherwise too close to tell if one is within that margin. Signs are counted likewise. A percentage is null where the mean size is within the margin. Agreement between methods doesn't show that they're right.", "quantities": [{"quantity": "the free-energy barrier at 25 °C, in kJ/mol, as the largest rise from the separate reactants, their complex or an intermediate", "methods_and_checks": ["Each cluster is a free molecule, whose name gives the bond that breaks after a dash, or as atoms 1 and 2 of its SMILES, and one step's rate isn't a film's etch rate. The functionals' values are def2-TZVPD single points by PySCF 2.15.1, in SMD water unless another continuum is named, on B3LYP-D4's structures, which a learned potential proposed, and with B3LYP-D4's vibrations. Any CCSD(T) is Psi4 1.11's DLPNO, with MP2's correction to the basis limit and ωB97M-V's solvation. The separate reactants are the cluster alone, and the etchant with its waters, each at 1 mol/L but for water, which is pure. Every method's barrier is along the path whose top is the lowest found by ωB97M-V, though it may start from a minimum beside that path, and every method's highest free energy is on that same path, which needn't be the lowest by the other methods. These calculations missed their check against measurements. ωB97M-V's barriers are 13 kJ/mol (17%) off on average for molecules in water, and order 49 of 53 clearly different pairs rightly, but its differences are about as far off as the measured ones are large. Against films' etch rates it's 27 kJ/mol (30%) off for Si, Ge and their compounds, and 44 (54%) too low for metals' oxides. It orders only 24 of 35 clear pairs of films rightly, and wrongly makes nitride faster than silica in dilute HF, and Ge slower than Si in H₂O₂.", {"for": ["OH⁻"], "about": "Water's own path also runs in such a bath, so a barrier above water's doesn't mean that this etchant slows the step."}, {"for": ["H₂O₂, as an oxidant"], "about": "In our oxidations by peroxides, ωB97M-V is on average 14 kJ/mol (about 12% of the barrier) above CCSD(T) at 100 highest saddles whose O–O is over 1.7 Å, by up to 49, but on average level with it at 292 shorter ones. So a barrier with a long O–O is probably too high, and its choice between two mechanisms with unlike O–O lengths is unreliable."}, {"for": ["H₂O₂, as an oxidant"], "about": "The products' complex is the lowest oxidised form that was found, which may lie further steps beyond the last saddle."}], "members": [{"member": "water", "note": "Direct. Its record lists a doubt.", "ωB97M-V": 164.6, "PBE0-D3(BJ)": 165.2, "r²SCAN-D4": 159.3, "LC-ωPBE-D3(BJ)": 189.1, "ωB97M-V in C-PCM": 174.3}, {"member": "OH⁻", "note": "Direct.", "ωB97M-V": 116.0, "PBE0-D3(BJ)": 113.5, "r²SCAN-D4": 96.5, "LC-ωPBE-D3(BJ)": 128.0, "ωB97M-V in C-PCM": 105.2}, {"member": "HF", "note": "Direct.", "ωB97M-V": 163.4, "PBE0-D3(BJ)": 167.3, "r²SCAN-D4": 155.4, "LC-ωPBE-D3(BJ)": 176.5, "ωB97M-V in C-PCM": 173.0}, {"member": "F⁻", "note": "Direct.", "ωB97M-V": 154.9, "PBE0-D3(BJ)": 159.4, "r²SCAN-D4": 142.2, "LC-ωPBE-D3(BJ)": 172.0, "ωB97M-V in C-PCM": 150.9}, {"member": "HF₂⁻", "note": "Direct. Its record lists a doubt.", "ωB97M-V": 148.8, "PBE0-D3(BJ)": 155.4, "r²SCAN-D4": 144.9, "LC-ωPBE-D3(BJ)": 182.7, "ωB97M-V in C-PCM": 144.1}, {"member": "H₂O₂, as an oxidant", "note": "Oxidation in one step. Its record lists a doubt.", "ωB97M-V": 172.7, "PBE0-D3(BJ)": 148.2, "r²SCAN-D4": 104.7, "LC-ωPBE-D3(BJ)": 203.7, "ωB97M-V in C-PCM": 179.8}], "agreement": {"margin": 4.0, "all methods": {"on_each_member's_sign": {"agree": 6, "disagree": 0}, "on_each_pair's_order": {"agree": 8, "disagree": 6, "too_close_to_tell": 1}}, "PBE0-D3(BJ) against ωB97M-V": {"on_each_member's_sign": {"agree": 6, "disagree": 0}, "on_each_pair's_order": {"agree": 9, "disagree": 4, "too_close_to_tell": 2}, "mean_difference": -1.9, "mean_absolute_difference_as_percent_of_the_mean_size": 4.6, "mean_absolute_difference_in_changes_between_members_as_percent_of_their_mean_size": 53.0}, "r²SCAN-D4 against ωB97M-V": {"on_each_member's_sign": {"agree": 6, "disagree": 0}, "on_each_pair's_order": {"agree": 9, "disagree": 4, "too_close_to_tell": 2}, "mean_difference": -19.6, "mean_absolute_difference_as_percent_of_the_mean_size": 12.8, "mean_absolute_difference_in_changes_between_members_as_percent_of_their_mean_size": 108.4}, "LC-ωPBE-D3(BJ) against ωB97M-V": {"on_each_member's_sign": {"agree": 6, "disagree": 0}, "on_each_pair's_order": {"agree": 12, "disagree": 2, "too_close_to_tell": 1}, "mean_difference": 21.9, "mean_absolute_difference_as_percent_of_the_mean_size": 14.3, "mean_absolute_difference_in_changes_between_members_as_percent_of_their_mean_size": 50.3}, "ωB97M-V in C-PCM against ωB97M-V": {"on_each_member's_sign": {"agree": 6, "disagree": 0}, "on_each_pair's_order": {"agree": 14, "disagree": 0, "too_close_to_tell": 1}, "mean_difference": 1.15, "mean_absolute_difference_as_percent_of_the_mean_size": 5.0, "mean_absolute_difference_in_changes_between_members_as_percent_of_their_mean_size": 46.1}}}, {"quantity": "the path's highest free energy above the separate reactants at 25 °C, in kJ/mol", "methods_and_checks": ["Each cluster is a free molecule, whose name gives the bond that breaks after a dash, or as atoms 1 and 2 of its SMILES, and one step's rate isn't a film's etch rate. The functionals' values are def2-TZVPD single points by PySCF 2.15.1, in SMD water unless another continuum is named, on B3LYP-D4's structures, which a learned potential proposed, and with B3LYP-D4's vibrations. Any CCSD(T) is Psi4 1.11's DLPNO, with MP2's correction to the basis limit and ωB97M-V's solvation. The separate reactants are the cluster alone, and the etchant with its waters, each at 1 mol/L but for water, which is pure. Every method's barrier is along the path whose top is the lowest found by ωB97M-V, though it may start from a minimum beside that path, and every method's highest free energy is on that same path, which needn't be the lowest by the other methods. These calculations missed their check against measurements. ωB97M-V's barriers are 13 kJ/mol (17%) off on average for molecules in water, and order 49 of 53 clearly different pairs rightly, but its differences are about as far off as the measured ones are large. Against films' etch rates it's 27 kJ/mol (30%) off for Si, Ge and their compounds, and 44 (54%) too low for metals' oxides. It orders only 24 of 35 clear pairs of films rightly, and wrongly makes nitride faster than silica in dilute HF, and Ge slower than Si in H₂O₂.", {"for": ["OH⁻"], "about": "Water's own path also runs in such a bath, so a barrier above water's doesn't mean that this etchant slows the step."}, {"for": ["H₂O₂, as an oxidant"], "about": "In our oxidations by peroxides, ωB97M-V is on average 14 kJ/mol (about 12% of the barrier) above CCSD(T) at 100 highest saddles whose O–O is over 1.7 Å, by up to 49, but on average level with it at 292 shorter ones. So a barrier with a long O–O is probably too high, and its choice between two mechanisms with unlike O–O lengths is unreliable."}, {"for": ["H₂O₂, as an oxidant"], "about": "The products' complex is the lowest oxidised form that was found, which may lie further steps beyond the last saddle."}], "members": [{"member": "water", "ωB97M-V": 164.6, "PBE0-D3(BJ)": 165.2, "r²SCAN-D4": 159.3, "LC-ωPBE-D3(BJ)": 189.1, "ωB97M-V in C-PCM": 174.3}, {"member": "OH⁻", "ωB97M-V": 116.0, "PBE0-D3(BJ)": 113.5, "r²SCAN-D4": 96.5, "LC-ωPBE-D3(BJ)": 128.0, "ωB97M-V in C-PCM": 105.2}, {"member": "HF", "ωB97M-V": 163.4, "PBE0-D3(BJ)": 167.3, "r²SCAN-D4": 155.4, "LC-ωPBE-D3(BJ)": 176.5, "ωB97M-V in C-PCM": 173.0}, {"member": "F⁻", "ωB97M-V": 154.9, "PBE0-D3(BJ)": 159.4, "r²SCAN-D4": 142.2, "LC-ωPBE-D3(BJ)": 172.0, "ωB97M-V in C-PCM": 150.9}, {"member": "HF₂⁻", "ωB97M-V": 148.8, "PBE0-D3(BJ)": 155.4, "r²SCAN-D4": 144.9, "LC-ωPBE-D3(BJ)": 182.7, "ωB97M-V in C-PCM": 144.1}, {"member": "H₂O₂, as an oxidant", "ωB97M-V": 172.7, "PBE0-D3(BJ)": 148.2, "r²SCAN-D4": 104.7, "LC-ωPBE-D3(BJ)": 203.7, "ωB97M-V in C-PCM": 179.8}], "agreement": {"margin": 4.0, "all methods": {"on_each_member's_sign": {"agree": 6, "disagree": 0}, "on_each_pair's_order": {"agree": 8, "disagree": 6, "too_close_to_tell": 1}}, "PBE0-D3(BJ) against ωB97M-V": {"on_each_member's_sign": {"agree": 6, "disagree": 0}, "on_each_pair's_order": {"agree": 9, "disagree": 4, "too_close_to_tell": 2}, "mean_difference": -1.9, "mean_absolute_difference_as_percent_of_the_mean_size": 4.6, "mean_absolute_difference_in_changes_between_members_as_percent_of_their_mean_size": 53.0}, "r²SCAN-D4 against ωB97M-V": {"on_each_member's_sign": {"agree": 6, "disagree": 0}, "on_each_pair's_order": {"agree": 9, "disagree": 4, "too_close_to_tell": 2}, "mean_difference": -19.6, "mean_absolute_difference_as_percent_of_the_mean_size": 12.8, "mean_absolute_difference_in_changes_between_members_as_percent_of_their_mean_size": 108.4}, "LC-ωPBE-D3(BJ) against ωB97M-V": {"on_each_member's_sign": {"agree": 6, "disagree": 0}, "on_each_pair's_order": {"agree": 12, "disagree": 2, "too_close_to_tell": 1}, "mean_difference": 21.9, "mean_absolute_difference_as_percent_of_the_mean_size": 14.3, "mean_absolute_difference_in_changes_between_members_as_percent_of_their_mean_size": 50.3}, "ωB97M-V in C-PCM against ωB97M-V": {"on_each_member's_sign": {"agree": 6, "disagree": 0}, "on_each_pair's_order": {"agree": 14, "disagree": 0, "too_close_to_tell": 1}, "mean_difference": 1.15, "mean_absolute_difference_as_percent_of_the_mean_size": 5.0, "mean_absolute_difference_in_changes_between_members_as_percent_of_their_mean_size": 46.1}}}, {"quantity": "the free energy of the whole reaction with the neutral reagent, between separate molecules with no explicit water at 25 °C, in kJ/mol", "methods_and_checks": ["Each cluster is a free molecule, whose name gives the bond that breaks after a dash, or as atoms 1 and 2 of its SMILES, and one step's rate isn't a film's etch rate. The functionals' values are def2-TZVPD single points by PySCF 2.15.1, in SMD water unless another continuum is named, on B3LYP-D4's structures, which a learned potential proposed, and with B3LYP-D4's vibrations. Any CCSD(T) is Psi4 1.11's DLPNO, with MP2's correction to the basis limit and ωB97M-V's solvation. The separate reactants are the cluster alone, and the etchant with its waters, each at 1 mol/L but for water, which is pure.", "Against eight measured equilibria, ωB97M-V's net reactions are 28 kJ/mol (109%) too favourable for the four in which HF replaces a borate's OH, and 6 (47%) off on average for the rest.", {"for": ["HF"], "about": "Against the NBS tables (Wagman et al., J. Phys. Chem. Ref. Data 11, Suppl. 2, 1982), ωB97M-V in SMD hydrates a lone HF 14 kJ/mol (43%) too weakly, and a water 4 kJ/mol (16%) too strongly, which by itself makes the side with HF too high."}], "members": [{"member": "water", "ωB97M-V": 48.0, "PBE0-D3(BJ)": 59.1, "r²SCAN-D4": 50.4, "LC-ωPBE-D3(BJ)": 52.6, "ωB97M-V in C-PCM": 55.0}, {"member": "HF", "ωB97M-V": 14.2, "PBE0-D3(BJ)": 28.7, "r²SCAN-D4": 17.5, "LC-ωPBE-D3(BJ)": 20.1, "ωB97M-V in C-PCM": 24.4}, {"member": "H₂O₂, as an oxidant", "ωB97M-V": -325.7, "PBE0-D3(BJ)": -309.8, "r²SCAN-D4": -321.6, "LC-ωPBE-D3(BJ)": -322.2, "ωB97M-V in C-PCM": -318.6}], "agreement": {"margin": 4.0, "all methods": {"on_each_member's_sign": {"agree": 3, "disagree": 0}, "on_each_pair's_order": {"agree": 3, "disagree": 0}}, "PBE0-D3(BJ) against ωB97M-V": {"on_each_member's_sign": {"agree": 3, "disagree": 0}, "on_each_pair's_order": {"agree": 3, "disagree": 0}, "mean_difference": 13.8, "mean_absolute_difference_as_percent_of_the_mean_size": 10.7, "mean_absolute_difference_in_changes_between_members_as_percent_of_their_mean_size": 1.3}, "r²SCAN-D4 against ωB97M-V": {"on_each_member's_sign": {"agree": 3, "disagree": 0}, "on_each_pair's_order": {"agree": 3, "disagree": 0}, "mean_difference": 3.27, "mean_absolute_difference_as_percent_of_the_mean_size": 2.5, "mean_absolute_difference_in_changes_between_members_as_percent_of_their_mean_size": 0.5}, "LC-ωPBE-D3(BJ) against ωB97M-V": {"on_each_member's_sign": {"agree": 3, "disagree": 0}, "on_each_pair's_order": {"agree": 3, "disagree": 0}, "mean_difference": 4.67, "mean_absolute_difference_as_percent_of_the_mean_size": 3.6, "mean_absolute_difference_in_changes_between_members_as_percent_of_their_mean_size": 0.6}, "ωB97M-V in C-PCM against ωB97M-V": {"on_each_member's_sign": {"agree": 3, "disagree": 0}, "on_each_pair's_order": {"agree": 3, "disagree": 0}, "mean_difference": 8.1, "mean_absolute_difference_as_percent_of_the_mean_size": 6.3, "mean_absolute_difference_in_changes_between_members_as_percent_of_their_mean_size": 0.9}}}]}